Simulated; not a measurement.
{"formula": "Mg3Ru2IrSn3", "space_group": "P-62m", "property": "Mössbauer parameters", "of": {"nucleus": "119Sn"}, "method": {"name": "r²SCAN", "program": "dft", "known_error": "In our tests its isomer shifts missed 27 measured ones by 0.12 mm/s on average, and its splittings were typically a quarter off, and too large for tin(II)."}, "notes": ["The parameters are for atoms at rest. Velocities are for the γ ray of 23.87 keV. The splitting has the sign of eQVzz, for the excited level's tabulated quadrupole moment Q of −132 mb (Stone, IAEA, INDC(NDS)-0833, 2021).", "The isomer shift is against CaSnO₃ or SnO₂, from the density at the nucleus by a straight line that is fitted to the measured shifts of 27 sites. How well it ranks similar crystals hasn't been tested.", "Spin–orbit coupling is left out, which can move the gradients at and beside Ir and Sn. In our tests it moved some heavy elements' by next to nothing, and Bi's in Bi₂Se₃ by over half."], "structure": {"cell": {"a": 7.477, "c": 3.251}, "sites": [["Mg", "3f", 0.2755, 0, 0], ["Ru", "2c", "1/3", "2/3", 0], ["Ir", "1b", 0, 0, 0.5], ["Sn", "3g", 0.6217, 0, 0.5]], "relaxed_in": "r²SCAN", "starting_structure": "a calculated one from the Alexandria database"}, "values": {"sites": {"Sn": {"isomer_shift_mm_per_s": 1.62, "quadrupole_splitting_mm_per_s": -0.91, "Vzz_1e21_V_per_m2": 11.0, "asymmetry": 0.13, "Vzz_axis": "along c"}}}, "ground_state": {"method": "r²SCAN", "program": "dft", "energy_above_hull_meV_per_atom": 113, "magnetic_order": "none"}, "notes_on_the_results": {"notes": ["By Löwdin's projections, Sn's valence shell holds 1.47 s and 3.07 p electrons, of which the p orbital along the axis of Vzz holds 0.90 electrons, and the two across it 1.09 each on average. These counts move charge from anions to cations, so they compare only between sites with like neighbours, and to about 0.03 electron. In our tests an imbalance of under 0.2 electron followed the gradient poorly. In a few test crystals an s electron was worth about +3.6 mm/s of shift, and a p electron −0.4."]}, "run_times": {"this_property": ["r²SCAN single point with electric field gradients (9 atoms, 3,025 k-points): 12 s on 16 vCPUs (AMD EPYC).", "r²SCAN single point with electric field gradients (9 atoms, 1,620 k-points): 56 s on 4 vCPUs (Intel Xeon).", "r²SCAN single point (9 atoms, 735 k-points): 48 s on 4 vCPUs (Intel Xeon).", "Together these used 10 vCPU-minutes."]}}